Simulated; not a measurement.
{"formula": "KBaB5O9", "space_group": "P2_1/c", "property": "relaxed structure and ground state", "method": {"name": "AM05", "program": "VASP 6.6.1", "in_general": "The crystal is relaxed with density functional theory in VASP, a plane-wave PAW code, using AM05, a GGA functional, with spin. DFT starts from a learned potential's guess (PET-MAD or PET-OMat) where that lies near the starting structure, and from the starting structure too where the guess goes far. A few collinear magnetic orders are tried wherever a moment survives, and the relaxation keeps the starting symmetry unless such an order lowers it. All this is at 0 K, for perfectly ordered crystals, without zero-point energy, spin–orbit coupling, a Hubbard U or long-range dispersion forces. VASP gives the energies, forces and stresses, and our own optimiser moves the atoms and the cell, with the stress corrected for the finite cutoff."}, "structure": {"cell": {"a": 6.699, "b": 14.599, "c": 8.612, "beta": 104.47}, "sites": [["K", "4e", 0.0302, 0.0855, 0.3335], ["Ba", "4e", 0.4095, 0.7321, 0.4551], ["B", "4e", 0.0455, 0.1567, 0.853], ["B", "4e", 0.0842, 0.2415, 0.6097], ["B", "4e", 0.2945, 0.5632, 0.7274], ["B", "4e", 0.3331, 0.116, 0.7275], ["B", "4e", 0.4247, 0.5483, 0.1865], ["O", "4e", 0.0048, 0.1901, 0.0039], ["O", "4e", 0.017, 0.7303, 0.771], ["O", "4e", 0.0889, 0.5763, 0.6976], ["O", "4e", 0.2465, 0.1862, 0.5985], ["O", "4e", 0.2608, 0.1342, 0.869], ["O", "4e", 0.2859, 0.0245, 0.6599], ["O", "4e", 0.3675, 0.6362, 0.1678], ["O", "4e", 0.3643, 0.0255, 0.2613], ["O", "4e", 0.4361, 0.6328, 0.7299]], "relaxed_in": "AM05", "starting_structure": "a measured one from the Crystallography Open Database", "before_relaxation": {"space_group": "P2_1/c", "cell": {"a": 6.668, "b": 14.511, "c": 8.419, "beta": 105.09}, "sites": [["K", "4e", 0.0321, 0.0855, 0.3367], ["Ba", "4e", 0.4094, 0.7298, 0.4426], ["B", "4e", 0.044, 0.1542, 0.8642], ["B", "4e", 0.084, 0.2439, 0.6209], ["B", "4e", 0.295, 0.5611, 0.7278], ["B", "4e", 0.335, 0.1143, 0.7321], ["B", "4e", 0.42, 0.5474, 0.1748], ["O", "4e", 0.0111, 0.1848, 0.0195], ["O", "4e", 0.0153, 0.7304, 0.7581], ["O", "4e", 0.0897, 0.5746, 0.6933], ["O", "4e", 0.2464, 0.1877, 0.6057], ["O", "4e", 0.2609, 0.1304, 0.878], ["O", "4e", 0.2828, 0.0259, 0.6571], ["O", "4e", 0.362, 0.6354, 0.1487], ["O", "4e", 0.3672, 0.0254, 0.271], ["O", "4e", 0.4356, 0.6317, 0.7207]]}}, "values": {"volume_Å3_per_atom": 12.74, "density_g_per_cm3": 3.05, "band_gap_eV": 5.18, "least_direct_gap_eV": 5.21, "magnetic_order": "none"}, "measured": ["Measured at an unlisted temperature: a = 6.668 Å, b = 14.511 Å, c = 8.419 Å and β = 105.09° (Mutailipu et al., Inorganic Chemistry, 2016; COD 4348978). The relaxed volume is 3.7% larger. In the measured cell, the relaxed fractional coordinates put every atom within 0.16 Å of its measured place."], "notes_on_the_results": {"notes": ["Relaxed KBaB₅O₉: space group P2_1/c, 64 atoms in the primitive cell, 12.74 Å³ per atom, 3.05 g/cm³", "Neighbours: K has 8 O at 2.62 to 3.19 Å [1 more O at 3.61 Å]. Ba has 8 O at 2.72 to 2.95 Å [distorted BaO₈ hexagonal bipyramid]. B1 and B4 have 4 O at 1.44 to 1.52 Å. B2, B3 and B5 have 3 O at 1.34 to 1.41 Å. O1 has 2 B at 1.37 and 1.48 Å (135° apart), 1 Ba at 2.95 Å and 1 K at 3.19 Å. O2 and O4 have 2 B at 1.38 to 1.52 Å (121° apart), 1 Ba at 2.73 to 2.77 Å and 1 K at 2.80 to 2.83 Å. O3 and O8 have 2 B at 1.35 to 1.48 Å (123 to 133° apart) and 1 K at 2.62 to 2.71 Å. O5 has 2 B at 1.44 and 1.45 Å (120° apart) and 1 Ba at 2.75 Å. O6 has 2 B at 1.39 and 1.46 Å (124° apart) and 2 K at 2.67 and 3.04 Å. O7 has 1 B at 1.34 Å, 2 Ba at 2.72 and 2.79 Å and 1 K at 2.76 Å. O9 has 2 B at 1.39 and 1.52 Å (122° apart) and 2 Ba at 2.74 and 2.80 Å. The shortest K–B distance is 3.06 Å, Ba–B 3.24 Å, K–K 3.90 Å and K–Ba 3.97 Å.", "Elemental O couldn't be calculated in AM05, so there is no formation energy.", "Magnetism: no moments survive from a start with parallel spins.", "Band gap (AM05): 5.18 eV, indirect, from a point near k = (0.31, 0, 0.16) to Γ. The least direct gap is 5.21 eV, at Γ. Here k is in the reciprocal axes of the conventional cell."]}, "run_times": {"this_calculation": ["The learned potential PET-MAD, first guess at the structure, which DFT may not use (64 atoms): 30 s on 4 vCPUs (AMD EPYC).", "VASP, AM05 single point, 2 runs (64 atoms): 11 min (24 k-points) and 2.5 h (8 k-points, spin-polarised, light settings) on 32 vCPUs (AMD EPYC).", "The learned potential PET-OMat, finite-difference Hessian to precondition DFT's relaxation (64 atoms): 33 s on 4 vCPUs (AMD EPYC).", "VASP, AM05 relaxation (64 atoms, 8 k-points, 6 steps): 42 min on 32 vCPUs (AMD EPYC).", "VASP, AM05 single point with band energies (64 atoms, 12 k-points, bands at 72 k-points): 34 min on 32 vCPUs (AMD EPYC).", "Together these used 125 vCPU-hours."]}}